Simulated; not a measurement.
{"formula": "Ni3V2O8", "space_group": "Cmce", "property": "Raman spectrum", "method": {"name": "harmonic modes at Γ, from force constants by displacements in r²SCAN+U, and Raman tensors by perturbation theory in PBEsol, with Placzek's formula for a powder's areas at 532 nm and 300 K, off resonance", "program": "The DFT code, with our own scripts for the modes, their symmetries and their areas", "known_error": "In our tests on 11 magnets with a gap, ten of them with a U, half of 62 measured Raman lines were met within 1.2%, and nine in ten within 3.8%."}, "notes": ["Strongest means of largest area. Widths aren't calculated, and a narrow line may stand taller.", "At third order the DFT code takes a magnet only in a GGA without a U, whose gap is usually far too narrow, and the response may then be several times too large. So the lines' areas, the permittivity and any longitudinal frequency are unsettled, and nothing that rests on them counts as a value.", "Only a few kinds of bond are examined in naming a mode's motion, so it may also stretch others.", "The magnetic order has less symmetry than the atoms, and the modes are averaged over its domains, so any splitting that it causes is left out.", "Scattering by magnons is left out.", "The remaining notes are on the crystal's structure and ground state.", "In our tests on oxides of divalent Mn or Ni, the gap in r²SCAN with a U was mostly too narrow, by up to 1.8 eV.", "r²SCAN+U can choose the wrong magnetic order, or give one to a crystal that really has none."], "caution": "Some of these results are doubtful; see the notes after them.", "values": {"lines_allowed_by_symmetry": 36, "strongest_line_cm-1": null, "strongest_line_percent_of_area": null, "strongest_line_efficiency_1e-9_per_cm_per_sr": null, "total_efficiency_1e-9_per_cm_per_sr": null, "lines": [{"frequency_cm-1": 125, "symmetry": "Ag", "area_percent_of_strongest": null, "kinetic_energy_and_motion": "Ni 53%, V 24%, O 23%"}, {"frequency_cm-1": 136, "symmetry": "B1g", "area_percent_of_strongest": null, "kinetic_energy_and_motion": "Ni 73%, O 24%"}, {"frequency_cm-1": 160, "symmetry": "B1g", "area_percent_of_strongest": null, "kinetic_energy_and_motion": "V 51%, O 45%; shifts VO₄ groups"}, {"frequency_cm-1": 169, "symmetry": "B2g", "area_percent_of_strongest": null, "kinetic_energy_and_motion": "V 36%, Ni 33%, O 30%; shifts VO₄ groups"}, {"frequency_cm-1": 180, "symmetry": "B1g", "area_percent_of_strongest": null, "kinetic_energy_and_motion": "Ni 83%, O 17%"}, {"frequency_cm-1": 187, "symmetry": "B2g", "area_percent_of_strongest": null, "kinetic_energy_and_motion": "Ni 49%, O 39%"}, {"frequency_cm-1": 190, "symmetry": "B3g", "area_percent_of_strongest": null, "kinetic_energy_and_motion": "Ni 66%, V 19%, O 15%"}, {"frequency_cm-1": 208, "symmetry": "B3g", "area_percent_of_strongest": null, "kinetic_energy_and_motion": "V 44%, Ni 32%, O 23%; shifts VO₄ groups"}, {"frequency_cm-1": 218, "symmetry": "Ag", "area_percent_of_strongest": null, "kinetic_energy_and_motion": "V 53%, O 44%; shifts VO₄ groups"}, {"frequency_cm-1": 234, "symmetry": "B3g", "area_percent_of_strongest": null, "kinetic_energy_and_motion": "O 72%"}, {"frequency_cm-1": 258, "symmetry": "B3g", "area_percent_of_strongest": null, "kinetic_energy_and_motion": "Ni 35%, V 33%, O 32%"}, {"frequency_cm-1": 273, "symmetry": "Ag", "area_percent_of_strongest": null, "kinetic_energy_and_motion": "O 58%, V 31%"}, {"frequency_cm-1": 280, "symmetry": "B1g", "area_percent_of_strongest": null, "kinetic_energy_and_motion": "O 92%; turns VO₄ groups"}, {"frequency_cm-1": 288, "symmetry": "B2g", "area_percent_of_strongest": null, "kinetic_energy_and_motion": "O 86%; turns VO₄ groups"}, {"frequency_cm-1": 300, "symmetry": "B2g", "area_percent_of_strongest": null, "kinetic_energy_and_motion": "O 88%; turns VO₄ groups"}, {"frequency_cm-1": 327, "symmetry": "Ag", "area_percent_of_strongest": null, "kinetic_energy_and_motion": "O 59%, Ni 30%; stretches Ni–O"}, {"frequency_cm-1": 328, "symmetry": "B3g", "area_percent_of_strongest": null, "kinetic_energy_and_motion": "Ni 42%, O 41%, V 17%; stretches Ni–O"}, {"frequency_cm-1": 330, "symmetry": "B1g", "area_percent_of_strongest": null, "kinetic_energy_and_motion": "O 82%, Ni 16%; stretches Ni–O"}, {"frequency_cm-1": 354, "symmetry": "Ag", "area_percent_of_strongest": null, "kinetic_energy_and_motion": "O 97%; bends VO₄ groups"}, {"frequency_cm-1": 359, "symmetry": "B1g", "area_percent_of_strongest": null, "kinetic_energy_and_motion": "O 89%; bends VO₄ groups"}, {"frequency_cm-1": 385, "symmetry": "B3g", "area_percent_of_strongest": null, "kinetic_energy_and_motion": "O 97%; bends VO₄ groups"}, {"frequency_cm-1": 404, "symmetry": "B3g", "area_percent_of_strongest": null, "kinetic_energy_and_motion": "O 90%; bends VO₄ groups"}, {"frequency_cm-1": 416, "symmetry": "Ag", "area_percent_of_strongest": null, "kinetic_energy_and_motion": "O 96%; bends VO₄ groups"}, {"frequency_cm-1": 419, "symmetry": "B1g", "area_percent_of_strongest": null, "kinetic_energy_and_motion": "O 86%; bends VO₄ groups"}, {"frequency_cm-1": 458, "symmetry": "B2g", "area_percent_of_strongest": null, "kinetic_energy_and_motion": "O 95%; bends VO₄ groups"}, {"frequency_cm-1": 462, "symmetry": "B2g", "area_percent_of_strongest": null, "kinetic_energy_and_motion": "O 97%; bends VO₄ groups"}, {"frequency_cm-1": 464, "symmetry": "B3g", "area_percent_of_strongest": null, "kinetic_energy_and_motion": "O 92%; bends VO₄ groups"}, {"frequency_cm-1": 474, "symmetry": "Ag", "area_percent_of_strongest": null, "kinetic_energy_and_motion": "O 94%; bends VO₄ groups"}, {"frequency_cm-1": 664, "symmetry": "Ag", "area_percent_of_strongest": null, "kinetic_energy_and_motion": "O 66%, V 33%; stretches V–O antisymmetrically"}, {"frequency_cm-1": 697, "symmetry": "B3g", "area_percent_of_strongest": null, "kinetic_energy_and_motion": "O 78%, V 21%; stretches V–O antisymmetrically"}, {"frequency_cm-1": 785, "symmetry": "B1g", "area_percent_of_strongest": null, "kinetic_energy_and_motion": "O 65%, V 35%; stretches V–O antisymmetrically"}, {"frequency_cm-1": 810, "symmetry": "B2g", "area_percent_of_strongest": null, "kinetic_energy_and_motion": "O 65%, V 35%; stretches V–O antisymmetrically"}, {"frequency_cm-1": 810, "symmetry": "Ag", "area_percent_of_strongest": null, "kinetic_energy_and_motion": "O 66%, V 34%; stretches V–O antisymmetrically"}, {"frequency_cm-1": 828, "symmetry": "B3g", "area_percent_of_strongest": null, "kinetic_energy_and_motion": "O 76%, V 23%; stretches V–O"}, {"frequency_cm-1": 851, "symmetry": "Ag", "area_percent_of_strongest": null, "kinetic_energy_and_motion": "O 97%; stretches V–O symmetrically"}, {"frequency_cm-1": 854, "symmetry": "B3g", "area_percent_of_strongest": null, "kinetic_energy_and_motion": "O 84%, V 16%; stretches V–O"}], "optical_modes_by_where_symmetry_allows_them": {"Raman": "10Ag + 8B1g + 7B2g + 11B3g", "infrared": "12B1u + 11B2u + 8B3u", "neither Raman nor infrared": "8Au"}, "mean_electronic_permittivity_in_PBEsol": null}, "structure": {"cell": {"a": 5.92, "b": 11.402, "c": 8.238}, "sites": [["Ni", "4a", 0, 0, 0], ["Ni", "8e", 0.25, 0.1304, 0.25], ["V", "8f", 0, 0.124, 0.6188], ["O", "8f", 0, -0.0004, 0.2459], ["O", "8f", 0, 0.2489, 0.2298], ["O", "16g", 0.2338, 0.1187, 0.4992]], "relaxed_in": "r²SCAN+U (U = 2.4 eV on Ni and 1 eV on V)", "starting_structure": "a measured one from the Crystallography Open Database"}, "ground_state": {"method": "r²SCAN+U", "program": "dft", "energy_above_hull_meV_per_atom": 0, "magnetic_order": "ferrimagnetic", "kind_of_order_is_decided_in_this_method": false}, "notes_on_the_results": {"notes": ["By the unsettled areas, the line of largest area, at 851 cm⁻¹ and of symmetry Ag, has an efficiency of 13353 × 10⁻⁹ per cm and steradian, and 76% of the area of all the lines. Together, they have 17586 × 10⁻⁹ per cm and steradian.", "In the vibration at 851 cm⁻¹, with the largest move of an atom taken as 0.1 Å, the first-order changes of length include +0.04 to +0.11 Å for V–O (1.70 to 1.80 Å long, and changing most at 1.70) and −0.07 to −0.03 Å for Ni–O (2.01 to 2.10 Å long, and changing most at 2.06).", "With a least direct gap of only 0.85 eV in PBEsol, the Raman strengths are rough, and in our test a gap of 1.2 eV gave ZnO the wrong strongest line. They grow fast as a gap narrows, so any error in the gap shows in them, and a laser of 2.33 eV that is near the real gap, or above it, gives other strengths, by resonance.", "A separate calculation of its harmonic spectrum, by frozen waves, found no imaginary mode at its own wavevectors.", "The remaining notes are on the crystal's structure and ground state.", "The magnetic order is undecided, since the lowest states are too close to rank with confidence.", "The gap depends on the order: in r²SCAN+U and on the same k-points, another state, with opposed spins and no net moment, has a gap that is 0.07 eV wider."]}, "run_times": {"this_property": ["r²SCAN+U finite-difference Γ-point phonons with their ground state (26 atoms, 72 k-points, spin-polarised): 36 min on 16 vCPUs (AMD EPYC).", "PBEsol single point, 2 runs (26 atoms, 45 k-points, spin-polarised): 16 to 17 s each on 4 vCPUs (AMD EPYC).", "PBEsol single point (26 atoms, 160 k-points, spin-polarised): 19 s on 16 vCPUs (AMD EPYC).", "PBEsol DFPT Raman tensors and χ⁽²⁾ with their ground state (26 atoms, 48 k-points, 144-point k-mesh for the field's response in a reduced basis, spin-polarised): 64 min on 16 vCPUs (AMD EPYC).", "PBEsol single point with band energies, 3 runs (26 atoms, 160 k-points, spin-polarised): from 21 s (bands at 10 k-points) to 41 s (bands at 158 k-points) on 16 vCPUs (AMD EPYC), summing to 92 s.", "Together these used 27 vCPU-hours."]}}